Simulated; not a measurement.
{"material": "PbZr₀.₂₅Sn₀.₇₅O₃/LaInO₃ on LaInO₃(001)", "family": "junctions of perovskite oxides", "design": {"substrate": "LaInO3", "face": "001", "first": "PbZr0.25Sn0.75O3", "second": "LaInO3"}, "junction": "PbZr₀.₂₅Sn₀.₇₅O₃/LaInO₃ on LaInO₃(001)", "structure": "perovskite", "substrate": "LaInO₃", "face": "(001)", "method": {"program": "dft", "version": "0.2.0 for most permittivities and relaxations of superlattices", "settings": "PAW at 520 eV. Each layer is relaxed in r²SCAN as a strained bulk crystal. Its band edges are those of a dielectric-dependent hybrid, which is PBE0 with its share of exact exchange set once to the inverse of the layer's electronic permittivity in r²SCAN. r²SCAN adds the shifts from a finer k-mesh and from spin–orbit coupling. The potentials at the atoms of an r²SCAN superlattice line up the two layers, whose middles are held while the interfaces relax, and the barriers are the mean of its two interfaces'."}, "check_against_measurements": {"summary": "The barrier for holes was compared with five measured junctions (Schafranek et al., 2011; Treske et al., 2015; Baniecki et al., 2017; Kim et al., 2019; Hoffmann et al., 2026), which are too few for a verdict. Two of the five are photoemission values that their authors think 0.3 and 0.4 eV too small, and two more junctions were left out since laboratories disagree. Its mean error was 0.58 eV in a value, more than the measured values' mean size of 0.34 eV, and 0.43 eV in a change between two junctions, which beats predicting no change (0.73 eV) only through one of the five. Two barriers calculated as 1.1 eV were measured as 0.16 and 0.30 eV, and one calculated as −0.54 eV as 0.15 eV. HSE06, which hadn't been chosen beforehand, did better on the same five, with 0.37 eV in a value and 0.16 eV in a change. The barrier for electrons did worse than predicting no change, with a mean error of 1.2 eV on six junctions, whose values were derived from valence offsets and gaps, or from tunnelling fits that their authors call underestimates (Kim et al., 2017 and 2019; Cho et al., 2021). Alloys and the gaps are unchecked.", "properties": {"barrier for holes": {"bar": "missed, with too few cases, an error in a change of 0.43 eV, against a bar of 0.35 and 0.73 for predicting no change, and an error in a value of 0.58 eV, against a bar of 0.17", "least_change_taken_as_resolved": "0.75 eV"}}, "failed": {"barrier for electrons": "an error in a change of 0.83 eV, against a bar of 0.13 and 0.27 for predicting no change"}}, "warnings": "An alloy is one small ordered cell, the interfaces are undoped, and the atoms don't vibrate. Whether a layer could be grown, or would relax its strain, separate or take another structure, is untested. Each bulk layer keeps a centre of inversion, so a ferroelectric is calculated unpolarised. The superlattice's free planes can polarise. In five junctions with a titanate, barring their moves in the plane changed the r²SCAN line-up by up to 0.05 eV. Relaxed in the DFT code's r²SCAN, eleven alloys' lattice constants lay from 0.1% below to 0.8% above the interpolated ones, so an alloy's strains can be out by that much. Two B cations in equal amounts are in rock-salt order, whose gap may be far from a random alloy's. The layers share an AO plane at one interface and a BO₂ plane at the other, and the barriers are the mean of the two. Those planes leave no charge even where the cations' valences differ, so any electron gas is left out.", "definitions": "The barrier for electrons is the second layer's conduction edge less the first's, and that for holes is the first's valence edge less the second's. Of the four methods, the last is the result, and the only one that the check against measurements speaks of. The substrate only sets the lattice in the plane. Strain is positive under tension, against a lattice that in an alloy is interpolated linearly between calculated ones.", "barriers_from_the_first_layer_into_the_second_eV": {"r²SCAN": {"electrons": 0.423, "holes": 0.141}, "HSE06": {"electrons": 0.481, "holes": 0.263}, "dielectric-dependent hybrid": {"electrons": 0.575, "holes": 0.474}, "that hybrid with spin–orbit coupling": {"electrons": 0.915, "holes": 0.454}}, "calculated_alignment": "straddling (type I)", "layers": [{"material": "PbZr₀.₂₅Sn₀.₇₅O₃", "is_an_ordered_model_of_an_alloy": true, "strains_along_the_cell_vectors_in_the_plane_percent": [1.0, 1.0], "principal_strains_in_the_plane_percent": [1.0, 1.0], "strain_along_the_growth_percent": -1.2, "mean_bonds_A": {"Zr–O": 2.097, "Sn–O": 2.074}, "mean_B_O_B_angles_degrees": {"in the plane": 161.7, "across the plane": 158.2}, "electronic_permittivity_r2scan": 5.62, "share_of_exact_exchange": 0.178, "orbitals_of_the_edges_r2scan": {"valence": {"O 2s": 0.005, "O 2p": 0.769, "Sn 5p": 0.005, "Pb 6s": 0.211}, "conduction": {"O 2s": 0.136, "O 2p": 0.075, "Zr 4d": 0.015, "Pb 6p": 0.766}}, "gap_eV": {"r²SCAN": 2.919, "HSE06": 3.555, "dielectric-dependent hybrid": 3.731, "that hybrid with spin–orbit coupling": 3.41}, "structure_before_relaxing_A": {"symbols": ["O", "O", "O", "O", "O", "O", "O", "O", "O", "O", "O", "O", "Zr", "Sn", "Sn", "Sn", "Pb", "Pb", "Pb", "Pb"], "cell": [[5.839, 0.0, 0.0], [0.0, 5.839, 0.0], [0.0, 0.0, 8.12618]], "positions": [[1.313775, 1.605725, -0.203169], [4.233275, 1.313775, 0.203169], [1.605725, 4.525225, -0.203169], [4.525225, 4.233275, 0.203169], [0.29193, 0.0, 2.031545], [2.62757, 2.9195, 2.031545], [1.313775, 1.605725, 4.266259], [4.233275, 1.313775, 3.859922], [1.605725, 4.525225, 4.266259], [4.525225, 4.233275, 3.859922], [-0.29193, 0.0, 6.094635], [3.21143, 2.9195, 6.094635], [0.0, 0.0, 0.0], [2.9195, 2.9195, 0.0], [0.0, 0.0, 4.06309], [2.9195, 2.9195, 4.06309], [2.9195, 0.0, 2.031545], [0.0, 2.9195, 2.031545], [2.9195, 0.0, 6.094635], [0.0, 2.9195, 6.094635]]}, "structure_after_relaxing_A": {"symbols": ["O", "O", "O", "O", "O", "O", "O", "O", "O", "O", "O", "O", "Zr", "Sn", "Sn", "Sn", "Pb", "Pb", "Pb", "Pb"], "cell": [[5.839, 0.0, 0.0], [0.0, 5.839, 0.0], [-0.008258, 0.000416, 8.077138]], "positions": [[1.464246, 1.474696, 7.766853], [4.359483, 1.46724, 0.311778], [1.471259, 4.372176, 7.76536], [4.366496, 4.36472, 0.310285], [0.356084, 0.001544, 2.045666], [2.498194, 2.933351, 2.033483], [1.45549, 1.463784, 4.389851], [4.367974, 1.457138, 3.685288], [1.462768, 4.382277, 4.39185], [4.375252, 4.375632, 3.687287], [5.474658, -0.001128, 6.031471], [3.332548, 2.906065, 6.043655], [-0.0, 0.0, -0.0], [2.9195, 2.9195, -0.0], [-0.004129, 0.000208, 4.038569], [2.915371, 2.919708, 4.038569], [3.024028, -0.014122, 2.029063], [-0.095148, 2.913075, 2.030925], [2.806714, 0.014538, 6.048075], [0.08689, 2.926341, 6.046212]]}}, {"material": "LaInO₃", "is_an_ordered_model_of_an_alloy": false, "strains_along_the_cell_vectors_in_the_plane_percent": [0.0, 0.0], "principal_strains_in_the_plane_percent": [-0.0, -0.0], "strain_along_the_growth_percent": -0.03, "mean_bonds_A": {"In–O": 2.169}, "mean_B_O_B_angles_degrees": {"in the plane": 145.2, "across the plane": 142.3}, "electronic_permittivity_r2scan": 4.48, "share_of_exact_exchange": 0.223, "orbitals_of_the_edges_r2scan": {"valence": {"O 2p": 0.937, "In 4d": 0.052, "La 4f": 0.008}, "conduction": {"O 2s": 0.246, "O 2p": 0.161, "In 5s": 0.34, "La 5s": 0.021, "La 6s": 0.221, "La 4f": 0.008}}, "gap_eV": {"r²SCAN": 3.483, "HSE06": 4.299, "dielectric-dependent hybrid": 4.78, "that hybrid with spin–orbit coupling": 4.78}, "structure_before_relaxing_A": {"symbols": ["O", "O", "O", "O", "O", "O", "O", "O", "O", "O", "O", "O", "In", "In", "In", "In", "La", "La", "La", "La"], "cell": [[5.839, 0.0, 0.0], [0.0, 5.839, 0.0], [0.0, 0.0, 8.257]], "positions": [[1.313775, 1.605725, -0.20644], [4.233275, 1.313775, 0.20644], [1.605725, 4.525225, -0.20644], [4.525225, 4.233275, 0.20644], [0.291929, 0.0, 2.06425], [2.627571, 2.9195, 2.06425], [1.313775, 1.605725, 4.33494], [4.233275, 1.313775, 3.92206], [1.605725, 4.525225, 4.33494], [4.525225, 4.233275, 3.92206], [-0.291929, 0.0, 6.19275], [3.211429, 2.9195, 6.19275], [0.0, 0.0, 0.0], [2.9195, 2.9195, 0.0], [0.0, 0.0, 4.1285], [2.9195, 2.9195, 4.1285], [2.9195, 0.0, 2.06425], [0.0, 2.9195, 2.06425], [2.9195, 0.0, 6.19275], [0.0, 2.9195, 6.19275]]}, "structure_after_relaxing_A": {"symbols": ["O", "O", "O", "O", "O", "O", "O", "O", "O", "O", "O", "O", "In", "In", "In", "In", "La", "La", "La", "La"], "cell": [[5.839, 0.0, 0.0], [0.0, 5.839, 0.0], [0.0, 0.0, 8.254455]], "positions": [[1.163292, 1.755191, 7.760958], [4.082792, 1.164309, 0.493497], [1.756208, 4.674691, 7.760958], [4.675708, 4.083809, 0.493497], [0.657483, 0.253598, 2.063614], [2.262017, 3.173098, 2.063614], [1.163292, 1.755191, 4.620725], [4.082792, 1.164309, 3.63373], [1.756208, 4.674691, 4.620725], [4.675708, 4.083809, 3.63373], [5.181517, -0.253598, 6.190842], [3.576983, 2.665902, 6.190842], [0.0, 0.0, 0.0], [2.9195, 2.9195, 0.0], [0.0, 0.0, 4.127228], [2.9195, 2.9195, 4.127228], [2.993059, -0.274889, 2.063614], [-0.073559, 2.644611, 2.063614], [2.845941, 0.274889, 6.190842], [0.073559, 3.194389, 6.190842]]}}], "superlattice": {"thicknesses_A": {"LaInO₃": 22.7, "PbZr₀.₂₅Sn₀.₇₅O₃": 26.3}, "atoms_held": [1, 3, 6, 8, 11, 14, 17, 20, 23, 26, 29, 31, 34, 36, 39, 42, 45, 48, 51, 53, 56, 59, 63, 66, 70, 73, 76, 79, 82, 85, 89, 92, 95, 98, 102, 105, 108, 111, 115, 118], "structure_before_relaxing_A": {"symbols": ["O", "O", "O", "O", "O", "O", "O", "O", "O", "O", "O", "O", "O", "O", "O", "O", "O", "O", "O", "O", "O", "O", "O", "O", "O", "O", "O", "O", "O", "O", "O", "O", "O", "In", "In", "In", "In", "In", "In", "In", "In", "In", "In", "In", "La", "La", "La", "La", "La", "La", "La", "La", "La", "La", "La", "O", "O", "O", "O", "O", "O", "O", "O", "O", "O", "O", "O", "O", "O", "O", "O", "O", "O", "O", "O", "O", "O", "O", "O", "O", "O", "O", "O", "O", "O", "O", "O", "O", "O", "O", "O", "O", "O", "O", "Zr", "Zr", "Zr", "Sn", "Sn", "Sn", "Sn", "Sn", "Sn", "Sn", "Sn", "Sn", "Sn", "Pb", "Pb", "Pb", "Pb", "Pb", "Pb", "Pb", "Pb", "Pb", "Pb", "Pb", "Pb", "Pb"], "cell": [[5.839, 0.0, 0.0], [0.0, 5.839, 0.0], [-0.026838, 0.001352, 48.95045]], "positions": [[1.136453, 1.756543, 48.456952], [1.163292, 1.755191, 7.760958], [1.163292, 1.755191, 16.015413], [4.082792, 1.164309, 8.747952], [4.082792, 1.164309, 17.002407], [1.72937, 4.676043, 48.456952], [1.756208, 4.674691, 7.760958], [1.756208, 4.674691, 16.015413], [4.675708, 4.083809, 8.747952], [4.675708, 4.083809, 17.002407], [0.657483, 0.253598, 2.063614], [0.657483, 0.253598, 10.318069], [0.657483, 0.253598, 18.572524], [2.262017, 3.173098, 2.063614], [2.262017, 3.173098, 10.318069], [2.262017, 3.173098, 18.572524], [1.163292, 1.755191, 4.620725], [1.163292, 1.755191, 12.87518], [1.163292, 1.755191, 21.129635], [4.082792, 1.164309, 3.63373], [4.082792, 1.164309, 11.888185], [4.082792, 1.164309, 20.14264], [1.756208, 4.674691, 4.620725], [1.756208, 4.674691, 12.87518], [1.756208, 4.674691, 21.129635], [4.675708, 4.083809, 3.63373], [4.675708, 4.083809, 11.888185], [4.675708, 4.083809, 20.14264], [5.181517, 5.585402, 6.190842], [5.181517, 5.585402, 14.445297], [3.576983, 2.665902, 6.190842], [3.576983, 2.665902, 14.445297], [3.576983, 2.665902, 22.699752], [0.0, 0.0, -0.0], [0.0, 5.839, 8.254455], [0.0, 5.839, 16.50891], [2.9195, 2.9195, 8.254455], [2.9195, 2.9195, 16.50891], [0.0, 5.839, 4.127228], [0.0, 5.839, 12.381683], [0.0, 5.839, 20.636138], [2.9195, 2.9195, 4.127228], [2.9195, 2.9195, 12.381683], [2.9195, 2.9195, 20.636138], [2.993059, 5.564111, 2.063614], [2.993059, 5.564111, 10.318069], [2.993059, 5.564111, 18.572524], [5.765441, 2.644611, 2.063614], [5.765441, 2.644611, 10.318069], [5.765441, 2.644611, 18.572524], [2.845941, 0.274889, 6.190842], [2.845941, 0.274889, 14.445297], [0.073559, 3.194389, 6.190842], [0.073559, 3.194389, 14.445297], [0.073559, 3.194389, 22.699752], [1.47044, 1.474384, 24.408751], [1.462182, 1.4748, 32.485889], [1.453924, 1.475216, 40.563027], [4.357418, 1.467344, 25.030814], [4.34916, 1.46776, 33.107952], [4.340902, 1.468176, 41.18509], [4.359483, 1.46724, 0.311778], [1.477453, 4.371864, 24.407258], [1.469194, 4.37228, 32.484396], [1.460936, 4.372696, 40.561534], [4.364431, 4.364824, 25.029321], [4.356174, 4.36524, 33.106459], [4.347915, 4.365656, 41.183597], [4.366496, 4.36472, 0.310285], [0.35402, 0.001648, 26.764702], [0.345762, 0.002064, 34.84184], [0.337504, 0.00248, 42.918978], [2.496129, 2.933455, 26.752519], [2.487872, 2.933871, 34.829657], [2.479613, 2.934287, 42.906795], [1.453426, 1.463888, 29.108887], [1.445168, 1.464304, 37.186025], [1.43691, 1.46472, 45.263163], [4.36591, 1.457242, 28.404324], [4.357651, 1.457658, 36.481462], [4.349394, 1.458074, 44.5586], [1.460704, 4.382381, 29.110886], [1.452446, 4.382797, 37.188024], [1.444188, 4.383213, 45.265162], [4.373187, 4.375736, 28.406323], [4.364929, 4.376152, 36.483461], [4.356671, 4.376568, 44.560599], [5.480852, 5.83756, 22.673369], [5.472594, 5.837976, 30.750507], [5.464336, 5.838392, 38.827645], [5.456078, 5.838808, 46.904783], [3.330483, 2.906169, 30.762691], [3.322225, 2.906585, 38.839829], [3.313968, 2.907001, 46.916967], [-0.002064, 5.839104, 24.719036], [-0.010322, 5.83952, 32.796174], [-0.01858, 5.839936, 40.873312], [2.917436, 2.919604, 24.719036], [2.909178, 2.92002, 32.796174], [2.90092, 2.920436, 40.873312], [2.9195, 2.9195, 0.0], [-0.006193, 5.839312, 28.757605], [-0.014451, 5.839728, 36.834743], [-0.022709, 5.840144, 44.911881], [2.913306, 2.919812, 28.757605], [2.905048, 2.920228, 36.834743], [2.89679, 2.920644, 44.911881], [3.021963, 5.824982, 26.748099], [3.013705, 5.825398, 34.825237], [3.005447, 5.825814, 42.902375], [5.741788, 2.913179, 26.749961], [5.73353, 2.913595, 34.827099], [5.725272, 2.914011, 42.904237], [2.812907, 0.014226, 22.689973], [2.804649, 0.014642, 30.767111], [2.796391, 0.015058, 38.844249], [2.788133, 0.015474, 46.921387], [0.084826, 2.926445, 30.765248], [0.076568, 2.926861, 38.842386], [0.06831, 2.927277, 46.919524]]}, "structure_after_relaxing_A": {"symbols": ["O", "O", "O", "O", "O", "O", "O", "O", "O", "O", "O", "O", "O", "O", "O", "O", "O", "O", "O", "O", "O", "O", "O", "O", "O", "O", "O", "O", "O", "O", "O", "O", "O", "In", "In", "In", "In", "In", "In", "In", "In", "In", "In", "In", "La", "La", "La", "La", "La", "La", "La", "La", "La", "La", "La", "O", "O", "O", "O", "O", "O", "O", "O", "O", "O", "O", "O", "O", "O", "O", "O", "O", "O", "O", "O", "O", "O", "O", "O", "O", "O", "O", "O", "O", "O", "O", "O", "O", "O", "O", "O", "O", "O", "O", "Zr", "Zr", "Zr", "Sn", "Sn", "Sn", "Sn", "Sn", "Sn", "Sn", "Sn", "Sn", "Sn", "Pb", "Pb", "Pb", "Pb", "Pb", "Pb", "Pb", "Pb", "Pb", "Pb", "Pb", "Pb", "Pb"], "cell": [[5.839, 0.0, 0.0], [0.0, 5.839, 0.0], [-0.026838, 0.001352, 48.95045]], "positions": [[1.163408, 1.816433, 48.777496], [1.163292, 1.755191, 7.760958], [1.160069, 1.752441, 16.000367], [4.082792, 1.164309, 8.747952], [4.070561, 1.153671, 16.994577], [1.810087, 4.68586, 48.789832], [1.756208, 4.674691, 7.760958], [1.752636, 4.671688, 16.008002], [4.675708, 4.083809, 8.747952], [4.668321, 4.087553, 17.010181], [0.582509, 0.214163, 2.094909], [0.657483, 0.253598, 10.318069], [0.647992, 0.245603, 18.547087], [2.330094, 3.110884, 2.064715], [2.262017, 3.173098, 10.318069], [2.270228, 3.160214, 18.549021], [1.155483, 1.766806, 4.603874], [1.163292, 1.755191, 12.87518], [1.025923, 1.85773, 20.980495], [4.070389, 1.156056, 3.666164], [4.082792, 1.164309, 11.888185], [4.068989, 1.161238, 20.138474], [1.774209, 4.687597, 4.5916], [1.756208, 4.674691, 12.87518], [1.713673, 4.640744, 21.01994], [4.689622, 4.065474, 3.67234], [4.675708, 4.083809, 11.888185], [4.657564, 4.072567, 20.20277], [5.182519, 5.583096, 6.201313], [5.181517, 5.585402, 14.445297], [3.577291, 2.661678, 6.203119], [3.576983, 2.665902, 14.445297], [3.466367, 3.014852, 22.723453], [0.012702, -0.060843, 0.025563], [0.0, 5.839, 8.254455], [-0.007267, 5.841025, 16.499348], [2.9195, 2.9195, 8.254455], [2.919368, 2.912732, 16.500959], [-0.016569, 5.835439, 4.149281], [0.0, 5.839, 12.381683], [-0.001588, 5.847935, 20.597977], [2.934049, 2.92157, 4.148171], [2.9195, 2.9195, 12.381683], [2.883472, 2.861559, 20.621288], [2.953955, 5.596277, 2.078545], [2.993059, 5.564111, 10.318069], [2.98045, 5.540891, 18.562323], [5.77457, 2.641927, 2.079184], [5.765441, 2.644611, 10.318069], [5.766451, 2.650259, 18.583872], [2.845726, 0.274527, 6.194332], [2.845941, 0.274889, 14.445297], [0.070684, 3.190804, 6.193963], [0.073559, 3.194389, 14.445297], [0.03277, 3.174488, 22.617595], [1.298348, 1.670003, 24.332597], [1.462182, 1.4748, 32.485889], [1.482666, 1.467091, 40.573417], [4.253858, 1.389721, 24.997751], [4.34916, 1.46776, 33.107952], [4.416777, 1.557792, 41.156574], [4.136371, 1.325706, 0.522722], [1.532114, 4.460244, 24.355628], [1.469194, 4.37228, 32.484396], [1.443324, 4.369666, 40.570164], [4.497713, 4.260017, 25.026832], [4.356174, 4.36524, 33.106459], [4.289998, 4.445015, 41.146283], [4.520766, 4.156988, 0.548593], [0.337242, -0.086458, 26.763797], [0.345762, 0.002064, 34.84184], [0.304265, 0.124056, 42.925691], [2.534707, 2.782696, 26.736412], [2.487872, 2.933871, 34.829657], [2.539895, 3.108626, 42.905391], [1.471567, 1.443944, 29.087929], [1.445168, 1.464304, 37.186025], [1.367174, 1.582835, 45.196226], [4.313242, 1.403781, 28.432183], [4.357651, 1.457658, 36.481462], [4.382662, 1.532076, 44.602456], [1.434787, 4.350578, 29.080273], [1.452446, 4.382797, 37.188024], [1.534653, 4.503531, 45.206476], [4.407928, 4.334812, 28.435256], [4.364929, 4.376152, 36.483461], [4.332363, 4.436424, 44.623633], [5.408118, 5.646195, 22.716532], [5.482841, 5.775868, 30.748448], [5.464336, 5.838392, 38.827645], [5.45957, 6.083849, 46.908323], [3.307706, 2.783321, 30.760733], [3.322225, 2.906585, 38.839829], [3.252825, 3.098751, 46.960861], [0.001478, 5.92782, 24.711599], [-0.010322, 5.83952, 32.796174], [-0.031123, 5.833791, 40.868174], [2.916857, 2.957945, 24.703447], [2.909178, 2.92002, 32.796174], [2.908492, 2.91874, 40.863778], [2.897186, 2.907057, 0.042035], [-0.003324, 5.863764, 28.75994], [-0.014451, 5.839728, 36.834743], [-0.019348, 5.831707, 44.922652], [2.912339, 2.952933, 28.755032], [2.905048, 2.920228, 36.834743], [2.899214, 2.914612, 44.92122], [3.019408, 6.03304, 26.769249], [3.013705, 5.825398, 34.825237], [2.955999, 5.621657, 42.919072], [5.748127, 3.107876, 26.755019], [5.73353, 2.913595, 34.827099], [5.732608, 2.740716, 42.919464], [2.884575, -0.016119, 22.612536], [2.831975, 0.185373, 30.76715], [2.796391, 0.015058, 38.844249], [2.851849, -0.182002, 46.902804], [0.096257, 3.045944, 30.766546], [0.076568, 2.926861, 38.842386], [0.02807, 2.686988, 46.90034]]}}, "run_times": ["r²SCAN relaxation of a strained layer in the DFT code, 4 runs (20 atoms): 38 to 165 s each on 16 vCPUs (AMD EPYC, Intel Xeon).", "r²SCAN bands and permittivity of a strained layer in the DFT code, 2 runs (20 atoms): 61 to 108 s each on 16 vCPUs (AMD EPYC).", "r²SCAN, HSE06, dielectric-dependent hybrid and spin–orbit levels of a strained layer in the DFT code, 2 runs (20 atoms): 221 to 256 s each on 16 vCPUs (AMD EPYC, Intel Xeon).", "r²SCAN relaxation of the superlattice (120 atoms): 395 s on 16 vCPUs (Intel Xeon)."]}